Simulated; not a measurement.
{"formula": "La9B3C6I5", "space_group": "Pmmn", "property": "orbital make-up of the electronic states", "method": {"name": "r²SCAN, with Löwdin's projections of the states", "program": "our DFT code", "known_error": "In our tests on 61 crystals, our DFT code and VASP agreed within 0.05 eV on a centre and 1 point on a share nine times in ten, but another choice of orbitals often changes a share by 10 to 60% of itself, and typically moves a centre by 0.1 eV, or by 0.3 for an early metal's d and 0.7 for a metal's p."}, "notes": ["Our DFT code projects the states on free atoms' orbitals, made orthogonal by Löwdin's method, and our own script averages over energy, so counts and shares are approximate.", "A shell's centre is the mean energy of the middle 80% of its filled states, over all its element's atoms, and its marks are the means around their 10% and 90% points. Its count includes its share of the bonds, so a formally empty shell has one too.", "Energies are from the Fermi level, and states are counted down to −12 eV, or −17 for La 5d, B 2p, C 2p and I 5p. A shell may have gaps between its marks, so its centre is a mean and needn't be a level. Weight in a distant band can pull a mark far out, and the centre too.", "Densities of states are of both spins, and are converged to about 5%, except beside narrow peaks and in dips. Those at the Fermi level are averaged over about 0.1 eV, so beside a steep edge they take in its tail.", "The rest of the states lies in shells that aren't named, such as most elements' outer s, or in no orbital, as between the atoms. Most metals' empty p shells aren't projected on, so their neighbours' counts and shares take in part of that weight.", "The d shell of La is wide enough to take in part of the neighbours' states, so its weight in the filled states and at the Fermi level can be too high.", "The f shell of La is empty in the free atom, so its count is mixed in from other states, and its weight in the filled states and at the Fermi level depends much on the projection.", "These states are calculated without spin–orbit coupling, which would split I 5p."], "structure": {"origin_choice": 2, "cell": {"a": 3.988, "b": 33.889, "c": 8.29}, "sites": [["La", "2a", 0.25, 0.25, 0.0694], ["La", "4e", 0.25, 0.1939, 0.4489], ["La", "4e", 0.25, 0.5091, 0.6836], ["La", "4e", 0.25, 0.5952, 0.422], ["La", "4e", 0.25, 0.6349, 0.8334], ["B", "2b", 0.25, 0.75, 0.7204], ["B", "4e", 0.25, 0.0803, 0.3727], ["C", "4e", 0.25, 0.0437, 0.4704], ["C", "4e", 0.25, 0.1239, 0.3686], ["C", "4e", 0.25, 0.7074, 0.7614], ["I", "2b", 0.25, 0.75, 0.288], ["I", "4e", 0.25, 0.1527, 0.8329], ["I", "4e", 0.25, 0.5487, 0.0699]], "relaxed_in": "r²SCAN", "starting_structure": "a calculated one from the Materials Project"}, "values": {"filled_shells": {"La 5d": {"electrons_per_atom": 2.0, "centre_eV": -3.22, "lower_mark_eV": null, "upper_mark_eV": -0.6}, "La 4f": {"electrons_per_atom": 0.2, "centre_eV": -2.84, "lower_mark_eV": -5.5, "upper_mark_eV": -0.4}, "B 2p": {"electrons_per_atom": 2.2, "centre_eV": null, "lower_mark_eV": null, "upper_mark_eV": -2.6}, "C 2p": {"electrons_per_atom": 3.1, "centre_eV": -3.5, "lower_mark_eV": -5.8, "upper_mark_eV": -2.3}, "I 5p": {"electrons_per_atom": 5.2, "centre_eV": -5.15, "lower_mark_eV": -6.2, "upper_mark_eV": -3.9}}, "states_at_the_fermi_level_per_eV_per_atom": 0.43, "mean_states_per_eV_per_atom_in_ranges_from_the_fermi_level": {"−1.5 to 0 eV": 0.2, "−0.3 to 0 eV": 0.15, "0 to 0.3 eV": 0.48, "0 to 1.5 eV": 0.96}, "shares_at_the_fermi_level_percent": {"La 5d": 65, "La 4f": 12, "C 2p": 7, "B 2p": 6, "I 5p": 1, "the rest": 8}, "states_at_the_fermi_level_per_eV_per_atom_of_its_element": {"La 5d": 0.72, "La 4f": 0.13, "B 2p": 0.2, "C 2p": 0.12, "I 5p": 0.028}}, "ground_state": {"method": "r²SCAN", "program": "our DFT code", "energy_above_hull_meV_per_atom": 0, "magnetic_order": "none"}, "notes_on_the_results": {"notes": ["Part of B 2p lies far down, among the s bands, which pull its lower mark down to −11.4 eV, and can pull its centre too, which comes out at −5.73 eV, so neither is given as a value.", "Part of La 5d lies far down, among the s bands, which pull its lower mark down to −8.8 eV, so that isn't given as a value.", "Within 1.5 eV of the Fermi level the density of states, per eV and atom and averaged over about 0.1 eV, is highest (2.59) at the upper end of that range. Unaveraged, it is under 0.002, as in a gap or a very light band, from about −2.13 to −1.43 eV."]}, "run_times": {"this_property": ["Our DFT code, r²SCAN single point with density of states (46 atoms, 135 k-points, 408-point k-mesh for the density of states): 8.5 min on 16 vCPUs (AMD EPYC)."]}}